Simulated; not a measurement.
{"formula": "TlAg5F6", "space_group": "C2/m", "property": "effective masses", "method": {"name": "r²SCAN without spin–orbit coupling or phonons, as the bare bands' conductivity masses, averaged over each edge's carriers at 300 K", "program": "The DFT code and BoltzTraP2 26.3.1", "known_error": "In our tests against HSE06 with spin–orbit coupling, r²SCAN's mean masses were 8% off for the electrons of 12 semiconductors and 13% off for the holes of nine, which were mostly too light."}, "notes": ["A carrier's mass is the harmonic mean over directions.", "The distance to the next band is the least at one k-point, among the states within 0.1 eV of the edge.", "Spin–orbit coupling on its heavy atoms can change the masses markedly.", "Coordinates of k are in the reciprocal axes of the conventional cell.", "The remaining notes are on the crystal's structure and ground state.", "r²SCAN puts Cu's and Ag's filled d levels too high, so such a compound's gap is typically 1 to 2 eV too narrow, and can close."], "structure": {"cell": {"a": 5.911, "b": 10.047, "c": 6.485, "beta": 107.58}, "sites": [["Tl", "2a", 0, 0, 0], ["Ag", "2d", 0, 0.5, 0.5], ["Ag", "4g", 0, 0.3164, 0], ["Ag", "4h", 0, 0.1438, 0.5], ["F", "4i", 0.2957, 0, 0.7707], ["F", "8j", 0.2302, 0.3186, 0.7255]], "relaxed_in": "r²SCAN", "starting_structure": "a calculated one from the Alexandria database"}, "values": {"electron_mass_mₑ": 0.53, "electron_masses_by_direction_mₑ": {"at 14° from [10−1]": 0.46, "along b": 0.51, "at 19° from [101]": 0.64}, "electron_density_of_states_mass_mₑ": 0.52, "effective_density_of_conduction_states_at_300_K_per_cm3": 9.4e+18, "conduction_bottom_at": "zone-boundary point k = (0, 0, 0.5)", "distance_to_the_next_conduction_band_eV": 2.37, "hole_mass_mₑ": 2.1, "hole_masses_by_direction_mₑ": {"along [10−1]": 0.89, "at 6° from [101]": 4.7, "along b": 12}, "hole_density_of_states_mass_mₑ": 7.1, "effective_density_of_valence_states_at_300_K_per_cm3": 4.7e+20, "valence_top_at": "near k = (0.25, 1, 0.25)", "distance_to_the_next_valence_band_eV": 0.0}, "ground_state": {"method": "r²SCAN", "program": "dft", "energy_above_hull_meV_per_atom": 33, "magnetic_order": "none"}, "run_times": {"this_property": ["r²SCAN single point with band energies, 5 runs (12 atoms, 60 k-points): from 7 s (bands at 88 k-points) to 20 s (bands at 320 k-points) on 16 vCPUs (Intel Xeon), summing to 78 s.", "r²SCAN single point with band energies (12 atoms, 60 k-points, bands at 1 k-point): 10 s on 4 vCPUs (Intel Xeon).", "BoltzTraP2, band interpolation and Boltzmann transport (12 atoms, 6 bands, 612 irreducible k-points): 7 s on 4 vCPUs (AMD EPYC).", "Together these used 22 vCPU-minutes."]}}